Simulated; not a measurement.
{"series": "infrared bands: on several surfaces: HfCp₂Cl₂ binds at X–H and loses Cl as HCl", "what_changes": "the surface", "about": "These values are gathered from the members' own records, and the series may have further members that aren't given here. A pair of members is compared in the methods that have both. The methods disagree on it if two put it in opposite orders, each by more than any stated margin, and it's otherwise too close to tell if one is within that margin. Signs are counted likewise. A percentage is null where the mean size is within the margin. Agreement between methods doesn't show that they're right.", "quantities": [{"quantity": "the harmonic wavenumber of the mean C–H stretch of CH on two C and M, after the step, in cm⁻¹", "methods_and_checks": ["Plane-wave PAW DFT on slabs in VASP 6.6.1, with each method's force constants at its own minimum, for the atoms around the named group alone. In the quantity's name, M stands for an added group's central atom, A for one of the face's own atoms other than C, N, O or a chalcogen, and Hal for a halogen. A mean is over r²SCAN+rVV10's modes of that motion, by our code's assignment, whatever their phase or intensity, so neither it nor a highest mode need be where a member's band peaks. The other methods' modes are matched to those. Anharmonicity, which these values lack, lowers a stretch of H by about 4%, or more if it's hydrogen-bonded. Against 27 measured bands of groups on oxides and nitrides, mostly as powders or films, r²SCAN+rVV10's wavenumbers (with anharmonicity for stretches of H, and otherwise harmonic) are a median 1.5% off, or 27 cm⁻¹, with 11 too high. 25 are within 6%, and the worst is 9% off. Of 24 differences of 20 cm⁻¹ or more between like bands, 19 have the right sign, and their median error is 60%. 2 more measured bands couldn't be matched with a calculated one. 1 hadn't finished, and couldn't turn the verdict. That missed our marks, which were a median of 2.5%, nine in ten within 6%, four signs in five, and differences to 50%."], "members": [{"member": "hydroxylated monoclinic HfO₂(-111), with 2.3 terminal OH and 2.3 bridging OH per nm²", "note": "Here it's the mean C–H stretch of CH on two C and Hf. Its own record lists a doubt.", "r²SCAN+rVV10": 3209.0, "rev-vdW-DF2": 3128.0, "PBEsol": 3133.0}, {"member": "α-cristobalite SiO₂(101) with 4.9 single silanols per nm²", "note": "Here it's the mean C–H stretch of CH on two C and Hf.", "r²SCAN+rVV10": 3229.0, "rev-vdW-DF2": 3145.0, "PBEsol": 3147.0}], "agreement": {"margin": 10.0, "all methods": {"on_each_member's_sign": {"agree": 2, "disagree": 0}, "on_each_pair's_order": {"agree": 1, "disagree": 0}}, "rev-vdW-DF2 against r²SCAN+rVV10": {"on_each_member's_sign": {"agree": 2, "disagree": 0}, "on_each_pair's_order": {"agree": 1, "disagree": 0}, "mean_difference": -82.5, "mean_absolute_difference_as_percent_of_the_mean_size": 2.6, "mean_absolute_difference_in_changes_between_members_as_percent_of_their_mean_size": 15.0}, "PBEsol against r²SCAN+rVV10": {"on_each_member's_sign": {"agree": 2, "disagree": 0}, "on_each_pair's_order": {"agree": 1, "disagree": 0}, "mean_difference": -79.0, "mean_absolute_difference_as_percent_of_the_mean_size": 2.5, "mean_absolute_difference_in_changes_between_members_as_percent_of_their_mean_size": 30.0}}}, {"quantity": "the harmonic wavenumber of the highest heavy-atom stretch of O on A and M, after the step, in cm⁻¹", "methods_and_checks": ["Plane-wave PAW DFT on slabs in VASP 6.6.1, with each method's force constants at its own minimum, for the atoms around the named group alone. In the quantity's name, M stands for an added group's central atom, A for one of the face's own atoms other than C, N, O or a chalcogen, and Hal for a halogen. A mean is over r²SCAN+rVV10's modes of that motion, by our code's assignment, whatever their phase or intensity, so neither it nor a highest mode need be where a member's band peaks. The other methods' modes are matched to those. Anharmonicity, which these values lack, lowers a stretch of H by about 4%, or more if it's hydrogen-bonded. Against 27 measured bands of groups on oxides and nitrides, mostly as powders or films, r²SCAN+rVV10's wavenumbers (with anharmonicity for stretches of H, and otherwise harmonic) are a median 1.5% off, or 27 cm⁻¹, with 11 too high. 25 are within 6%, and the worst is 9% off. Of 24 differences of 20 cm⁻¹ or more between like bands, 19 have the right sign, and their median error is 60%. 2 more measured bands couldn't be matched with a calculated one. 1 hadn't finished, and couldn't turn the verdict. That missed our marks, which were a median of 2.5%, nine in ten within 6%, four signs in five, and differences to 50%."], "members": [{"member": "hydroxylated monoclinic HfO₂(-111), with 2.3 terminal OH and 2.3 bridging OH per nm²", "note": "Here it's the highest heavy-atom stretch of O on two Hf. Its own record lists a doubt.", "r²SCAN+rVV10": 744.0, "rev-vdW-DF2": 723.0, "PBEsol": 725.0}, {"member": "α-cristobalite SiO₂(101) with 4.9 single silanols per nm²", "note": "Here it's the highest heavy-atom stretch of O on Hf and Si.", "r²SCAN+rVV10": 1046.0, "rev-vdW-DF2": 1014.0, "PBEsol": 1025.0}], "agreement": {"margin": 10.0, "all methods": {"on_each_member's_sign": {"agree": 2, "disagree": 0}, "on_each_pair's_order": {"agree": 1, "disagree": 0}}, "rev-vdW-DF2 against r²SCAN+rVV10": {"on_each_member's_sign": {"agree": 2, "disagree": 0}, "on_each_pair's_order": {"agree": 1, "disagree": 0}, "mean_difference": -26.5, "mean_absolute_difference_as_percent_of_the_mean_size": 3.0, "mean_absolute_difference_in_changes_between_members_as_percent_of_their_mean_size": 3.6}, "PBEsol against r²SCAN+rVV10": {"on_each_member's_sign": {"agree": 2, "disagree": 0}, "on_each_pair's_order": {"agree": 1, "disagree": 0}, "mean_difference": -20.0, "mean_absolute_difference_as_percent_of_the_mean_size": 2.2, "mean_absolute_difference_in_changes_between_members_as_percent_of_their_mean_size": 0.7}}}]}